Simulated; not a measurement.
{"formula": "In2Ga6Sn", "space_group": "P-3m1", "property": "Mössbauer parameters", "of": {"nucleus": "119Sn"}, "method": {"name": "r²SCAN", "program": "dft", "known_error": "In our tests its isomer shifts missed 27 measured ones by 0.12 mm/s on average, and its splittings were typically a quarter off, and too large for tin(II)."}, "notes": ["The parameters are for atoms at rest. Velocities are for the γ ray of 23.87 keV. The splitting has the sign of eQVzz, for the excited level's tabulated quadrupole moment Q of −132 mb (Stone, IAEA, INDC(NDS)-0833, 2021).", "The isomer shift is against CaSnO₃ or SnO₂, from the density at the nucleus by a straight line that is fitted to the measured shifts of 27 sites. How well it ranks similar crystals hasn't been tested.", "Spin–orbit coupling is left out, which can move the gradients at and beside In and Sn. In our tests it moved some heavy elements' by next to nothing, and Bi's in Bi₂Se₃ by over half.", "The remaining notes are on the crystal's structure and ground state.", "r²SCAN puts grey tin, the reference for Sn, about 0.1 eV per atom too far below white tin, the metal (against the real difference in Mehl et al., arXiv:2010.07168). So a metal's formation energy can be about 0.1 eV too high for each Sn atom, as our fit to measured intermetallics also finds, with a wide scatter. That changes its energy above the hull only where elemental Sn is a competing phase."], "values": {"sites": {"Sn": {"isomer_shift_mm_per_s": 2.27, "quadrupole_splitting_mm_per_s": 0.63, "Vzz_1e21_V_per_m2": -7.55, "asymmetry": 0, "Vzz_axis": "along c"}}}, "structure": {"cell": {"a": 6.097, "c": 6.012}, "sites": [["In", "2d", "1/3", "2/3", 0.1386], ["Ga", "6i", 0.1856, 0.8144, 0.6529], ["Sn", "1a", 0, 0, 0]], "relaxed_in": "r²SCAN", "starting_structure": "a calculated one from the Alexandria database"}, "ground_state": {"method": "r²SCAN", "program": "dft", "energy_above_hull_meV_per_atom": 110, "magnetic_order": "none"}, "notes_on_the_results": {"notes": ["By Löwdin's projections, Sn's valence shell holds 1.35 s and 2.44 p electrons, of which the p orbital along the axis of Vzz holds 0.84 electrons, and the two across it 0.80 each on average. These counts move charge from anions to cations, so they compare only between sites with like neighbours, and to about 0.03 electron. In our tests an imbalance of under 0.2 electron followed the gradient poorly. In a few test crystals an s electron was worth about +3.6 mm/s of shift, and a p electron −0.4."]}, "run_times": {"this_property": ["r²SCAN single point with electric field gradients, 2 runs (9 atoms): 9 s (1,188 k-points) and 17 s (2,250 k-points) on 16 vCPUs (AMD EPYC).", "r²SCAN single point (9 atoms, 576 k-points): 22 s on 4 vCPUs (AMD EPYC).", "Together these used 8.4 vCPU-minutes."]}}